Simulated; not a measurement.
{"formula": "ZnSe", "space_group": "F-43m", "property": "a first look at the phonon spectrum and its stability", "method": {"name": "harmonic phonons in a learned potential, starting from the crystal as relaxed in r²SCAN", "program": "the learned potential PET-OMat", "settings": {"potential": "PET-OMat"}, "run_in": "PET-OMat", "by_quantity": ["standard entropy: PET-OMat, harmonic, on a structure that the potential relaxed and DFT didn't, at 298 K", "heat capacity: PET-OMat, harmonic, at constant volume, on a structure that the potential relaxed and DFT didn't, at 298 K", "highest phonon at Γ without LO–TO splitting: PET-OMat, harmonic, on a structure that the potential relaxed and DFT didn't"], "in_general": "The potential, and not DFT, relaxes the crystal. Force constants come from moving each atom in a supercell. A potential has no electric fields or spins, so the LO–TO splitting is missing. In PET-MAD, 14 of 217 non-magnetic crystals known at room temperature have imaginary modes, and nine in ten of the stable ones' entropies lie within 8% of measured ones (CRC Handbook; Robie and Hemingway, 1995). The potential gives the forces, and no DFT is run. Our own scripts relax the crystal, and find the force constants and frequencies at the calculated wavevectors. phonopy interpolates, and the scripts sum over its modes."}, "notes": ["Dispersion: every mode's frequency in cm⁻¹ along three lines from Γ, in the reciprocal axes of the conventional cell, up to the wave that doubles the primitive cell. A point with * is interpolated."], "structure": {"cell": {"a": 5.666}, "sites": [["Zn", "4a", 0, 0, 0], ["Se", "4c", 0.25, 0.25, 0.25]], "relaxed_in": "r²SCAN", "starting_structure": "a measured one from the Crystallography Open Database"}, "values": {"has_no_imaginary_phonon_by_a_learned_potential": true, "lowest_optical_phonon_at_Γ_(negative_if_imaginary)_by_a_learned_potential_in_cm⁻¹": 195, "highest_phonon_at_Γ_without_the_LO_shift_by_a_learned_potential_in_cm⁻¹": 195, "lowest_phonon_among_the_waves_that_double_the_cell_(negative_if_imaginary)_by_a_learned_potential_in_cm⁻¹": 54, "most_imaginary_phonon_(negative_or_0_if_there_is_none)_by_a_learned_potential_in_cm⁻¹": 0, "top_of_the_phonon_spectrum_by_a_learned_potential_in_cm⁻¹": 227, "mean_phonon_frequency_by_a_learned_potential_in_cm⁻¹": 147, "ratio_of_the_lowest_phonon_gap's_upper_edge_to_its_lower_(1_if_there_is_no_gap)_by_a_learned_potential": 1, "zero-point_energy_by_a_learned_potential_in_meV_per_atom": 27.3, "vibrational_entropy_at_298_K_by_a_learned_potential_in_J/(K·mol_of_atoms)": 37.1, "harmonic_heat_capacity_at_298_K_by_a_learned_potential_in_J/(K·mol_of_atoms)": 23.8}, "notes_on_the_results": {"notes": ["Harmonic phonons in the learned potential PET-OMat, which learned PBE, from moving each atom in a supercell at least 16 Å across. The potential itself relaxed the crystal, to 23.63 Å³ per atom, and every value here is for that structure, which DFT didn't relax. The potential has no electric fields, so a polar insulator's LO–TO splitting is missing, and the top of its spectrum may be too low.", "Stability: no mode is imaginary at the wavevectors that were calculated, and the interpolation finds none between them, though it can miss a weak instability to a uniform strain.", "At Γ the optical modes are at 195 (×3) cm⁻¹. The whole spectrum's top is 227 cm⁻¹.", "On the zone's boundary, where a wave doubles the cell, the lowest mode at each point is 54 cm⁻¹ at L and 69 cm⁻¹ at X. The softest has 52% of its kinetic energy on Zn and 48% on Se, and moves the atoms mostly across the wavevector. Zn moves furthest.", "The spectrum has no gap wider than 6 cm⁻¹.", "The mean frequency is 147 cm⁻¹. By element it is 140 for Zn and 153 for Se. At 298 K the root-mean-square displacement along one axis is 0.118 Å for Zn and 0.101 Å for Se.", "The zero-point energy is 27.3 meV per atom, and the vibrational free energy, with it, is −34 meV per atom at 298 K, −180 at 600 K and −432 at 1000 K. At 298 K the entropy is 37.1 and the heat capacity at constant volume 23.8 J/(K·mol of atoms), which is 95% of 3R. These leave out anharmonicity, thermal expansion and any part of the electrons or spins.", "Along (ζ, 0, 0), ζ = 0: 0 (×3), 195 (×3); ζ = 1/4*: 35 (×2), 58, 196 (×2), 211; ζ = 1/2: 59 (×2), 109, 195 (×2), 227; ζ = 3/4*: 69 (×2), 152, 196 (×2), 217; ζ = 1: 69 (×2), 185, 192, 198 (×2).", "Along (ζ, ζ, 0), ζ = 0: as above; ζ = 1/4*: 32, 53, 84, 194, 198, 219; ζ = 1/2: 60, 85, 137, 193, 195, 216; ζ = 3/4*: 71, 85, 169, 183, 197, 211; ζ = 1: 69 (×2), 185, 192, 198 (×2).", "Along (ζ, ζ, ζ), ζ = 0: as above; ζ = 1/8*: 24 (×2), 58, 195 (×2), 209; ζ = 1/4: 43 (×2), 108, 194 (×2), 226; ζ = 3/8*: 53 (×2), 146, 194 (×2), 218; ζ = 1/2: 54 (×2), 167, 195 (×2), 202."]}, "run_times": {"this_calculation": ["The learned potential PET-OMat, relaxation, and finite-displacement phonons in a supercell (128 atoms, 12 displacements): 11 s on 4 vCPUs (AMD EPYC).", "phonopy, phonon spectrum and thermal properties from given force constants (2 atoms): 2 s on 4 vCPUs (AMD EPYC).", "phonopy, phonon dispersion from given force constants (2 atoms): 2 s on 4 vCPUs (AMD EPYC).", "Together these used 60 vCPU-seconds."]}}